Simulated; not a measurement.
{"material": "Pm-3m TiRu(100) on P6₃/mmc RhTe(10-10)", "family": "joints between two conductors", "design": {"substrate": "RhTe", "film": "TiRu", "fit": 1}, "method": "One abrupt interface between two stoichiometric slabs in vacuum, at 0 K, with the film strained to the substrate. Indices are on the axes of each space group's standard setting. Each crystal was relaxed beforehand in r²SCAN+rVV10 in VASP. The learned potential PET-MAD ranked its faces and endings, and with D3 chose the arrangement, and but for magnetic metals and some other magnets set the film's thinning and inner displacements and each slab's far face, which DFT holds as they are. r²SCAN+rVV10 in our DFT code (PAW, 480 eV, dipole correction) relaxed up to 6 Å on each side of the interface, and the same atoms of each slab alone, for up to three pairs of endings. The values are those of the pair with the highest work of separation less the cost of its two cuts, which is the potential's less what the bare slabs gain in DFT.", "check_against_measurements": {"summary": "The works were compared with published values for 30 pairs. The 6 pairs of solid elements, whose values rest on estimated surface energies, were 0.27 J/m² off (root mean square), but the 24 of a metal on a carbide, nitride or boride, mostly measured as liquid drops and then raised by 28% (the median by which the solid metals' calculated surface energies exceed their liquids' measured surface tensions), were 1.3 J/m² too high on average, and their differences hardly beat predicting none (1.15 against 1.26 J/m²). The work functions of 41 faces, nearly all of elements, were 0.31 eV off, and 0.11 eV too low on average. Works between other compounds, and the distance, are unchecked. About a fifth of the library was added after this comparison: most of its magnets, ordered alloys and semimetals, every crystal of over 24 atoms, and those with Pr, Nd or a noble gas.", "properties": {"work of separation": {"bar": "missed, with an error in a change of 1.18 J/m², against a bar of 0.45 and 1.44 for predicting no change", "least_change_taken_as_resolved": "1.45 J/m²"}, "contact potential": {"bar": "missed, with an error in a change of 0.41 eV, against a bar of 0.30 and 0.82 for predicting no change", "least_change_taken_as_resolved": "0.45 eV"}}}, "warnings": ["Nothing tests how far the two crystals would react in time, or whether this interface could be grown. Other faces, endings or oxygen contents can give very different values."], "caution": "Some of these results are doubtful; see the notes after them.", "substrate": {"formula": "RhTe", "space_group": "P6_3/mmc", "lattice_lengths_A": [4.006, 4.006, 5.693], "face": "(10-10)", "cells_in_the_ending": 1, "outer_planes_before_relaxing": "Te, Rh₂ at 1.2 Å, Te at 2.3 Å", "on_the_relaxed_bare_face": "each element's outermost atom lies at a depth of 0.0 Å for Te and 1.2 Å for Rh", "bare_work_function_eV": 4.79}, "film": {"formula": "TiRu", "space_group": "Pm-3m", "lattice_lengths_A": [3.064, 3.064, 3.064], "face": "(100)", "cells_in_the_ending": 1, "outer_planes_before_relaxing": "Ti, Ru at 1.5 Å", "on_the_relaxed_bare_face": "each element's outermost atom lies at a depth of 0.0 Å for Ti and 1.4 Å for Ru", "note": "The lattice lengths are the unstrained crystal's, and the bare levels the strained film's.", "bare_work_function_eV": 4.06}, "fit": "12 cells of TiRu(100) on 5 of RhTe(10-10), with [01-3] along [2-423], in 114.0 Å² and 176 atoms; the film is strained by +3.4% and −2.1% in the plane and +0.0% along its normal", "values": {"work_of_separation_J_per_m2": 3.46, "shortest_distance_across_A": 2.41, "contact_potential_eV": -0.74}, "standard_errors": {}, "definitions": {"work_of_separation_J_per_m2": "The energy to part the interface into two relaxed slabs, with the film still strained.", "shortest_distance_across_A": "The shortest distance between an atom of the substrate and one of the film.", "contact_potential_eV": "The film's work function less the substrate's, on the bare faces that join."}, "search": ["the learned potential PET-MAD, with D3's dispersion, relaxed 32 placings of 2 pairs of endings, and has a work of separation of 3.68 J/m² for this one", "RhTe ends, before relaxing and in one cell of its face, in Te, Rh₂ at 1.2 Å, Te at 2.3 Å", "TiRu ends, before relaxing and in one cell of its face, in Ti, Ru at 1.5 Å"], "other_endings": ["in the same DFT with TiRu ending in Ru, Ti at 1.5 Å, which ranks 1.26 J/m² behind: contact potential −0.90 eV and work of separation 2.19 J/m², with a bare work function of 3.90 eV for TiRu and Ru–Te nearest across (its joined cell's furthest atom, of Rh, moved 1.10 Å)"], "bonding": "shortest distance across 2.41 Å (Ti–Rh, the film's atom first); contacts within 1.17 times their covalent radii and 0.7 Å of both atoms' shortest: Ti–Rh 23.7 per nm² at 2.41–3.24 Å, Ti–Te 12.3 per nm² at 2.59–3.05 Å, Ru–Rh 5.3 per nm² at 2.84–2.92 Å", "structure": {"cell_A": [[-8.012, 5.693, 0.0], [-4.006, -11.387, 0.0], [0.0, 0.0, 38.4]], "symbols": "Te Rh Rh Te Te Rh Rh Te Te Rh Rh Te Te Rh Rh Te Te Rh Rh Te Te Rh Rh Te Te Rh Rh Te Te Rh Rh Te Te Rh Rh Te Te Rh Rh Te Te Rh Rh Te Te Rh Rh Te Te Rh Rh Te Te Rh Rh Te Te Rh Rh Te Te Rh Rh Te Te Rh Rh Te Te Rh Rh Te Te Rh Rh Te Te Rh Rh Te Ru Ti Ru Ti Ru Ti Ru Ti Ru Ti Ru Ti Ru Ti Ru Ti Ru Ti Ru Ti Ru Ti Ru Ti Ru Ti Ru Ti Ru Ti Ru Ti Ru Ti Ru Ti Ru Ti Ru Ti Ru Ti Ru Ti Ru Ti Ru Ti Ru Ti Ru Ti Ru Ti Ru Ti Ru Ti Ru Ti Ru Ti Ru Ti Ru Ti Ru Ti Ru Ti Ru Ti Ru Ti Ru Ti Ru Ti Ru Ti Ru Ti Ru Ti Ru Ti Ru Ti Ru Ti Ru Ti Ru Ti Ru Ti", "substrate_atoms": 80, "positions_from_the_learned_potential_A": [[-8.01, -4.27, 6.76], [-6.01, -5.65, 8.0], [-6.01, -2.9, 8.0], [-4.01, -1.43, 8.96], [-6.01, -4.27, 10.22], [-4.01, -5.7, 11.31], [-4.01, -2.84, 11.31], [-6.01, -1.42, 12.48], [-8.01, -4.27, 13.64], [-5.93, -5.69, 14.81], [-6.06, -2.88, 14.88], [-4.04, -1.47, 15.91], [-5.99, -4.45, 17.29], [-7.89, -6.24, 18.29], [-7.93, -4.1, 19.83], [-6.28, -1.58, 19.01], [-8.01, 1.42, 6.76], [-6.01, 0.05, 8.0], [-6.01, 2.79, 8.0], [-8.01, -7.12, 8.96], [-6.01, 1.42, 10.22], [-4.01, -0.0, 11.31], [-8.01, -8.54, 11.31], [-6.01, 4.27, 12.48], [-8.01, 1.42, 13.64], [-6.05, -0.04, 14.73], [-6.0, 2.87, 14.86], [-7.98, -7.09, 15.85], [-6.09, 1.34, 17.01], [-8.14, 0.13, 18.13], [-9.18, 2.21, 19.79], [-6.13, 4.06, 18.92], [-4.01, -4.27, 6.76], [-2.01, -5.65, 8.0], [-2.0, -2.9, 8.0], [-8.01, 4.27, 8.96], [-2.0, -4.27, 10.22], [-8.01, -0.0, 11.31], [-8.01, 2.85, 11.31], [-2.0, -1.42, 12.48], [-4.01, -4.27, 13.64], [-2.08, -5.7, 14.79], [-1.92, -2.82, 14.86], [-7.99, 4.4, 15.83], [-2.06, -4.15, 17.1], [-5.18, -5.33, 19.78], [-3.97, -3.03, 18.58], [-2.01, -1.07, 19.03], [-4.01, 1.42, 6.76], [-2.01, 0.05, 8.0], [-6.01, -8.59, 8.0], [-4.01, -7.12, 8.96], [-2.0, 1.42, 10.22], [-8.01, 5.69, 11.31], [-4.01, -8.54, 11.31], [-6.01, -7.12, 12.48], [-4.01, 1.42, 13.64], [-2.03, 0.0, 14.72], [-5.97, -8.5, 14.81], [-3.98, -7.14, 16.03], [-2.02, 1.38, 16.96], [-4.15, 0.0, 18.09], [-6.06, 1.37, 19.81], [-6.17, -8.04, 19.35], [-4.01, -9.97, 6.76], [-10.02, -5.65, 8.0], [-10.01, -2.9, 8.0], [-8.01, -1.43, 8.96], [-10.01, -4.27, 10.22], [-8.01, -5.7, 11.31], [-8.01, -2.84, 11.31], [-10.01, -1.42, 12.48], [-4.01, -9.96, 13.64], [-9.98, -5.67, 14.71], [-10.05, -2.86, 14.92], [-8.07, -1.37, 15.88], [-9.79, -4.24, 17.39], [-11.94, -5.6, 18.07], [-11.02, -3.5, 19.77], [-10.16, -0.87, 19.45], [-4.06, -2.51, 31.64], [-2.05, -1.57, 30.42], [-4.06, -2.51, 28.77], [-2.06, -1.56, 27.31], [-4.06, -2.52, 25.76], [-2.05, -1.58, 24.35], [-4.06, -2.51, 22.74], [-2.04, -1.62, 21.51], [-7.06, -1.57, 31.64], [-5.06, -0.62, 30.42], [-7.06, -1.56, 28.77], [-5.06, -0.61, 27.31], [-7.06, -1.56, 25.76], [-5.06, -0.61, 24.22], [-7.06, -1.54, 22.74], [-4.82, -0.54, 21.04], [-10.07, -0.62, 31.64], [-8.06, 0.33, 30.42], [-10.07, -0.61, 28.77], [-8.07, 0.33, 27.31], [-10.07, -0.62, 25.73], [-8.05, 0.33, 24.24], [-10.1, -0.61, 22.68], [-7.98, 0.28, 21.07], [-5.06, -5.36, 31.64], [-3.06, -4.41, 30.42], [-5.06, -5.36, 28.77], [-3.06, -4.41, 27.31], [-5.06, -5.36, 25.73], [-3.06, -4.42, 24.23], [-5.08, -5.35, 22.69], [-3.14, -4.34, 21.01], [-8.06, -4.41, 31.64], [-6.06, -3.46, 30.42], [-8.06, -4.41, 28.77], [-6.06, -3.46, 27.31], [-8.07, -4.41, 25.74], [-6.06, -3.46, 24.25], [-8.05, -4.39, 22.72], [-6.0, -3.31, 21.16], [-11.07, -3.46, 31.64], [-9.06, -2.51, 30.42], [-11.07, -3.46, 28.77], [-9.07, -2.51, 27.31], [-11.07, -3.47, 25.72], [-9.07, -2.51, 24.28], [-11.09, -3.48, 22.66], [-9.03, -2.56, 21.29], [-6.06, -8.21, 31.64], [-4.06, -7.26, 30.42], [-6.06, -8.21, 28.77], [-4.06, -7.26, 27.31], [-6.06, -8.21, 25.73], [-4.07, -7.26, 24.25], [-6.06, -8.2, 22.68], [-4.18, -7.31, 21.24], [-9.06, -7.26, 31.64], [-7.06, -6.31, 30.42], [-9.06, -7.26, 28.77], [-7.06, -6.31, 27.31], [-9.07, -7.25, 25.74], [-7.06, -6.3, 24.25], [-9.05, -7.25, 22.69], [-7.13, -6.17, 21.18], [-8.06, 5.08, 31.64], [-10.07, -5.36, 30.42], [-8.06, 5.08, 28.77], [-10.07, -5.36, 27.31], [-8.06, 5.08, 25.75], [-10.07, -5.36, 24.2], [-8.06, 5.09, 22.7], [-10.05, -5.41, 20.96], [-3.06, 0.33, 31.64], [-5.06, -10.11, 30.42], [-3.06, 0.33, 28.77], [-5.06, -10.1, 27.31], [-3.06, 0.34, 25.74], [-5.06, -10.1, 24.2], [-3.06, 0.37, 22.7], [-5.02, -10.29, 20.92], [-6.06, 1.28, 31.64], [-4.06, 2.23, 30.42], [-6.06, 1.28, 28.77], [-4.06, 2.23, 27.31], [-6.06, 1.29, 25.73], [-4.08, 2.24, 24.23], [-6.03, 1.28, 22.68], [-4.12, 2.31, 21.1], [-9.06, 2.23, 31.64], [-7.06, 3.18, 30.42], [-9.06, 2.23, 28.77], [-7.06, 3.18, 27.31], [-9.06, 2.22, 25.75], [-7.06, 3.17, 24.27], [-9.04, 2.16, 22.74], [-7.13, 3.18, 21.26]], "relaxed_positions_A": [[-8.01, -4.27, 6.76], [-6.01, -5.65, 8.0], [-6.01, -2.9, 8.0], [-4.01, -1.43, 8.96], [-6.01, -4.27, 10.22], [-4.01, -5.7, 11.31], [-4.01, -2.84, 11.31], [-6.01, -1.42, 12.48], [-8.01, -4.27, 13.64], [-5.9, -5.73, 14.78], [-6.03, -2.87, 14.84], [-4.04, -1.43, 15.87], [-5.88, -4.55, 17.22], [-7.82, -6.07, 18.15], [-8.12, -4.24, 20.0], [-6.37, -1.61, 18.95], [-8.01, 1.42, 6.76], [-6.01, 0.05, 8.0], [-6.01, 2.79, 8.0], [-8.01, -7.12, 8.96], [-6.01, 1.42, 10.22], [-4.01, -0.0, 11.31], [-8.01, -8.54, 11.31], [-6.01, 4.27, 12.48], [-8.01, 1.42, 13.64], [-6.01, -0.02, 14.72], [-6.01, 2.86, 14.83], [-7.98, -7.1, 15.81], [-6.06, 1.37, 17.06], [-8.16, 0.21, 18.1], [-9.23, 2.16, 19.87], [-6.04, 4.21, 19.04], [-4.01, -4.27, 6.76], [-2.01, -5.65, 8.0], [-2.0, -2.9, 8.0], [-8.01, 4.27, 8.96], [-2.0, -4.27, 10.22], [-8.01, -0.0, 11.31], [-8.01, 2.85, 11.31], [-2.0, -1.42, 12.48], [-4.01, -4.27, 13.64], [-2.05, -5.69, 14.78], [-1.91, -2.8, 14.84], [-7.96, 4.38, 15.85], [-2.13, -4.16, 17.06], [-5.24, -5.32, 19.87], [-3.99, -2.53, 19.93], [-1.86, -1.02, 18.99], [-4.01, 1.42, 6.76], [-2.01, 0.05, 8.0], [-6.01, -8.59, 8.0], [-4.01, -7.12, 8.96], [-2.0, 1.42, 10.22], [-8.01, 5.69, 11.31], [-4.01, -8.54, 11.31], [-6.01, -7.12, 12.48], [-4.01, 1.42, 13.64], [-2.02, -0.01, 14.7], [-5.99, -8.55, 14.77], [-3.98, -7.17, 16.01], [-2.05, 1.37, 16.95], [-4.18, -0.13, 18.11], [-6.1, 1.35, 19.85], [-6.26, -8.04, 19.38], [-4.01, -9.97, 6.76], [-10.02, -5.65, 8.0], [-10.01, -2.9, 8.0], [-8.01, -1.43, 8.96], [-10.01, -4.27, 10.22], [-8.01, -5.7, 11.31], [-8.01, -2.84, 11.31], [-10.01, -1.42, 12.48], [-4.01, -9.96, 13.64], [-9.99, -5.7, 14.67], [-10.01, -2.88, 14.88], [-8.04, -1.36, 15.9], [-9.72, -4.13, 17.42], [-11.84, -5.53, 17.99], [-11.05, -3.5, 19.87], [-10.16, -0.88, 19.42], [-4.11, -2.54, 31.71], [-2.11, -1.59, 30.49], [-4.12, -2.53, 28.84], [-2.11, -1.58, 27.38], [-4.12, -2.53, 25.82], [-2.11, -1.59, 24.39], [-4.12, -2.54, 22.81], [-2.13, -1.58, 21.5], [-7.12, -1.59, 31.71], [-5.12, -0.64, 30.49], [-7.12, -1.58, 28.84], [-5.12, -0.64, 27.38], [-7.12, -1.58, 25.82], [-5.11, -0.62, 24.32], [-7.12, -1.56, 22.79], [-5.0, -0.54, 21.22], [-10.12, -0.64, 31.71], [-8.12, 0.31, 30.49], [-10.12, -0.64, 28.84], [-8.12, 0.31, 27.38], [-10.13, -0.63, 25.8], [-8.11, 0.31, 24.29], [-10.16, -0.64, 22.78], [-8.02, 0.24, 21.11], [-5.12, -5.38, 31.71], [-3.11, -4.43, 30.49], [-5.12, -5.38, 28.84], [-3.12, -4.43, 27.38], [-5.12, -5.38, 25.81], [-3.12, -4.44, 24.3], [-5.15, -5.37, 22.78], [-3.12, -4.49, 21.2], [-8.12, -4.43, 31.71], [-6.12, -3.48, 30.49], [-8.12, -4.43, 28.84], [-6.12, -3.48, 27.38], [-8.12, -4.43, 25.82], [-6.12, -3.47, 24.32], [-8.13, -4.41, 22.83], [-6.13, -3.38, 21.23], [-11.12, -3.48, 31.71], [-9.12, -2.54, 30.49], [-11.13, -3.48, 28.84], [-9.12, -2.53, 27.38], [-11.13, -3.48, 25.81], [-9.14, -2.53, 24.36], [-11.14, -3.5, 22.76], [-9.11, -2.53, 21.37], [-6.12, -8.23, 31.71], [-4.12, -7.28, 30.49], [-6.12, -8.23, 28.84], [-4.12, -7.28, 27.38], [-6.12, -8.23, 25.79], [-4.14, -7.29, 24.32], [-6.11, -8.24, 22.73], [-4.21, -7.32, 21.29], [-9.12, -7.28, 31.71], [-7.12, -6.33, 30.49], [-9.12, -7.28, 28.84], [-7.12, -6.33, 27.38], [-9.12, -7.28, 25.81], [-7.12, -6.32, 24.33], [-9.09, -7.28, 22.77], [-7.18, -6.21, 21.27], [-8.12, 5.06, 31.71], [-10.12, -5.38, 30.49], [-8.12, 5.06, 28.84], [-10.13, -5.38, 27.38], [-8.12, 5.06, 25.81], [-10.12, -5.38, 24.31], [-8.11, 5.07, 22.77], [-10.13, -5.39, 21.18], [-3.11, 0.31, 31.71], [-5.12, -10.13, 30.49], [-3.11, 0.31, 28.84], [-5.12, -10.12, 27.38], [-3.11, 0.32, 25.81], [-5.12, -10.13, 24.28], [-3.13, 0.36, 22.77], [-5.05, -10.28, 21.02], [-6.12, 1.26, 31.71], [-4.12, 2.21, 30.49], [-6.12, 1.26, 28.84], [-4.12, 2.21, 27.38], [-6.12, 1.26, 25.8], [-4.13, 2.22, 24.31], [-6.12, 1.28, 22.75], [-4.12, 2.28, 21.2], [-9.12, 2.21, 31.71], [-7.12, 3.16, 30.49], [-9.12, 2.21, 28.84], [-7.12, 3.16, 27.38], [-9.12, 2.2, 25.81], [-7.12, 3.16, 24.33], [-9.11, 2.17, 22.79], [-7.19, 3.17, 21.31]], "largest_force_eV_per_A": 0.049}, "notes_on_the_results": {"warnings": ["The joined cell has rearranged, moving an atom of Rh in RhTe by 3.0 Å, and another search could end elsewhere."]}, "run_times": ["structure search with the learned potential PET-MAD and D3 (176 atoms): 364 s on 16 vCPUs (AMD EPYC).", "r²SCAN+rVV10 relaxation of a slab in our DFT code, 5 runs (80 to 176 atoms): 112 to 1,112 s each on 16 vCPUs (AMD EPYC, Intel Xeon).", "r²SCAN+rVV10 single point of a slab in our DFT code, 2 runs (176 atoms): 536 to 813 s each on 60 vCPUs (Intel Xeon).", "r²SCAN+rVV10 single point of a slab in our DFT code, 3 runs (80 to 96 atoms): 63 to 309 s each on 16 vCPUs (AMD EPYC, Intel Xeon)."]}